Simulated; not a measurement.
{"formula": "K3NpCl6", "space_group": "R-3", "property": "relaxed structure and formation energy", "method": {"name": "r²SCAN+rVV10", "program": "dft", "known_error": "On compounds of Pa to Cm in our tests, with or without rVV10, it missed over 50 measured formation enthalpies by 0.07 to 0.08 eV per atom and 147 volumes by 2.2% on average."}, "notes": ["A learned potential took the relaxation's first steps, and DFT finished it. No distortion of lower symmetry was looked for, except any that an order of spins or orbitals brings, so the crystal may be unstable against one.", "The values with spin–orbit coupling rest on a further run, with no atom moved and the spins started along c. All the others leave it out. With Pa to Cm we haven't tested the coupling's effect on the formation energy against measurement, and it can differ much between functionals and between programs.", "The hull is built from a list of measured and predicted phases of these elements, in the same method. Most of those were relaxed by a learned potential and then loosely by DFT, which in a few left the potential's cell as it was.", "In our tests the cohesive energies of Th to Cm missed by up to 1 eV per atom.", "A label such as K1 counts that element's sites, in the structure's order.", "The formation energy is relative to bcc K, α-Np and Cl₂ molecules.", "Our list of phases has no other structure of this formula, so none was compared.", "A partly filled 5f shell has several states in r²SCAN, and a calculation can end in one that is up to 0.1 eV per atom above the lowest, with another gap and another ranking of the magnetic orders.", "The moments on neptunium are the spins alone, without the orbital moment, which opposes the spin and is usually as large or larger. The real moments on neptunium, and their order, may be quite different, or they may vanish.", "Neptunium has no stable isotope, so this crystal is radioactive.", "r²SCAN+rVV10 can choose the wrong magnetic order, or give one to a crystal that really has none."], "caution": "Some of these results are doubtful; see the notes after them.", "structure": {"cell": {"a": 7.806, "c": 19.085}, "sites": [["K", "3a", 0, 0, 0], ["K", "6c", 0, 0, 0.2851], ["Np", "3b", 0, 0, 0.5], ["Cl", "18f", 0.0341, 0.294, 0.5875]], "relaxed_in": "r²SCAN+rVV10", "before_relaxation": {"source": "a calculated one from the Open Quantum Materials Database", "space_group": "R-3", "cell": {"a": 7.856, "c": 19.375}, "sites": [["K", "3a", 0, 0, 0], ["K", "6c", 0, 0, 0.2868], ["Np", "3b", 0, 0, 0.5], ["Cl", "18f", 0.0314, 0.2924, 0.5854]]}}, "values": {"formation_energy_eV_per_atom": -2.355, "energy_above_hull_meV_per_atom": 64, "cohesive_energy_eV_per_atom": 3.91, "band_gap_eV": 1.9, "gap_is_direct": true, "least_direct_gap_eV": 1.9, "density_g_per_cm3": 2.8, "volume_Å3_per_atom": 33.57, "magnetic_order": "ferromagnetic", "kind_of_order_is_decided_in_this_method": false, "net_moment_μB_per_formula_unit": 4.0, "formation_energy_with_spin_orbit_eV_per_atom": -2.331, "band_gap_with_spin_orbit_eV": 1.86, "dimensions_of_bonding": 3, "is_polar": false, "nearest_neighbours_Å": {"Np–Cl": 2.74, "K–Cl": 3.07}, "neighbours": {"K1": "6 Cl at 3.07 Å [KCl₆ octahedron, angles 82 to 98°]", "K2": "6 Cl (3 at 3.09 and 3 at 3.26 Å)", "Np": "6 Cl at 2.74 Å [NpCl₆ octahedron, angles 87 to 93°]", "Cl": "1 Np at 2.74 Å and 3 K (1 at 3.07, 1 at 3.09 and 1 at 3.26 Å)"}, "lowest_mixture_of_other_formulas": [{"formula": "K2NpCl5", "space_group": "Pnma", "share_of_atoms": 0.8, "formation_energy_eV_per_atom": -2.452, "structure_is_by_analogy": true}, {"formula": "KCl", "space_group": "Fm-3m", "share_of_atoms": 0.2, "formation_energy_eV_per_atom": -2.288, "structure_is_from": "the Materials Project"}], "energy_above_that_mixture_meV_per_atom": 64}, "notes_on_the_results": {"notes": ["The magnetic order is undecided, since the lowest states are too close to rank with confidence. The spins lie 7.8 Å or more apart and hardly couple, so they would be paramagnetic at all but the lowest temperatures.", "The band gap is direct, at Γ. Both edges of the gap belong to the majority spin. The conduction bands are as low at the zone-boundary point k = (0.5, 0, 0.5), to within 0.01 eV. r²SCAN puts the filled 5f levels of neptunium too high and the empty ones too low, so the real gap may be much wider than r²SCAN's, as it was by 1.5 to 2 eV in our tests of three dioxides. Here k is in the reciprocal axes of the conventional cell."]}, "run_times": {"relaxation_and_ground_state": ["The learned potential PET-OMat, first guess at the structure, which DFT may not use (10 atoms): 12 s on 4 vCPUs (AMD EPYC).", "r²SCAN+rVV10 single point, 3 runs (10 atoms, spin-polarised): from 23 s (32 k-points, light settings) to 2.4 min (3×3×3 k-mesh) on 4 vCPUs (Intel Xeon), summing to 3.3 min.", "r²SCAN+rVV10 single point, 6 runs (spin-polarised): from 20 s (20 atoms, 8 k-points, light settings) to 93 s (20 atoms, 64 k-points) on 16 vCPUs, summing to 3.6 min.", "r²SCAN+rVV10 relaxation (10 atoms, 3×3×3 k-mesh, spin-polarised, 7 steps): 89 s on 16 vCPUs (Intel Xeon).", "r²SCAN+rVV10 single point with band energies, 2 runs (10 atoms, 128 k-points, spin-polarised): 35 s (bands at 46 k-points) and 60 s (bands at 25 k-points) on 16 vCPUs (Intel Xeon).", "r²SCAN+rVV10 single point with band energies (10 atoms, 16 k-points, bands at 13 k-points, spin-polarised): 76 s on 4 vCPUs (Intel Xeon).", "r²SCAN+rVV10+SOC single point with band energies (10 atoms, 16 k-points, bands at 13 k-points): 81 s on 16 vCPUs (Intel Xeon).", "Together these used 2.5 vCPU-hours."]}}